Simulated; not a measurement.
{"formula": "PtO2", "space_group": "R-3m", "property": "band gap", "method": {"name": "HSE06, without phonons or spin–orbit coupling, but for the values that name the coupling", "program": "dft", "known_error": "We have no test on such crystals, and in our tests on nine compounds of Pd, Pt or Ir without moments, none an oxide, fluoride or chloride, HSE06 missed the measured gap by 0.3 eV on average, either way."}, "notes": ["If this gap lies between the filled and the empty d levels of Pt, excitations within that shell can absorb light far below it.", "HSE06's band edges were sought on its k-mesh, at points where the ground state's bands lie at or near their edges, and where its own levels pointed to a narrower gap. So a place that symmetry doesn't fix is usually taken from those bands, and is only rough.", "The change that spin–orbit coupling makes to the gap is from HSE06 made self-consistent with it.", "Coordinates of k are in the reciprocal axes of the conventional cell."], "structure": {"cell": {"a": 3.109, "c": 14.504}, "sites": [["Pt", "3a", 0, 0, 0], ["O", "6c", 0, 0, 0.3983]], "relaxed_in": "r²SCAN+rVV10", "starting_structure": "a calculated one from the Alexandria database"}, "values": {"band_gap_eV": 3.13, "gap_type": "indirect", "valence_top_at": "near k = (0.12, 0.01, 1.49)", "conduction_bottom_at": "near k = (0, 0.33, 1.02)", "least_direct_gap_eV": 3.61, "least_direct_gap_at": "near k = (0, 0.25, 1.14)", "band_gap_with_spin_orbit_eV": 3.19, "least_direct_gap_with_spin_orbit_eV": 3.63}, "measured": ["Measured on PtO2 (P-3m1): band gap 1.3 eV (film, optical).", "Measured on PtO2 (P-3m1): band gap 1.8 eV (nanostructure, quoted from Jin et al.)."], "ground_state": {"method": "r²SCAN+rVV10", "program": "dft", "energy_above_hull_meV_per_atom": 116, "band_gap_eV": 1.78, "band_gap_with_spin_orbit_eV": 1.82, "magnetic_order": "none"}, "notes_on_the_results": {"notes": ["The remaining notes are on the crystal's structure and ground state.", "The crystal lies 116 meV per atom above another structure of this formula, a measured one (COD 1530633) in space group Pnnm."]}, "run_times": {"this_property": ["HSE06 single point with band energies, 2 runs (3 atoms, bands at 3 k-points): 6 s (256 k-points) and 6 s (108 k-points) on 16 vCPUs (AMD EPYC).", "HSE06+SOC single point with band energies (3 atoms, 108 k-points, bands at 3 k-points): 18 s on 16 vCPUs (AMD EPYC).", "Together these used 8.0 vCPU-minutes."]}}